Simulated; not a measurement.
{"formula": "ZrTa(PO4)3", "space_group": "R3c", "property": "Pockels effect", "method": {"name": "r²SCAN perturbation theory for χ⁽²⁾, the Raman tensors, the Born charges and the vibrations at Γ, in a clamped cell at 0 K and at low optical frequency", "program": "The DFT code, with our own scripts for combining those by Veithen, Gonze and Ghosez's formula", "known_error": "In our tests on ten bulk crystals with gaps over 1.5 eV in r²SCAN, a main entry was typically 16% from the measured one and 0.6 to 1.3 times it, but three or four times off against films of AlN and GaN, and other entries were rougher."}, "notes": ["r is in Voigt's notation, with x along a and z along c. Symmetry gives the entries that aren't listed, and all change sign in the inverted crystal.", "Each largest value is over all polarisations of the light and directions of the field. The field's sense, which isn't given, is the one that makes r positive, and its parts' signs follow that.", "A field E changes the refractive index n by −n³rE/2.", "The values leave out spin–orbit coupling.", "The remaining notes are on the crystal's structure and ground state.", "In a wide-gap oxide of Ti, V, Nb, Ta, Mo or W, the gap in r²SCAN is typically 0 to 15% below the measured edge of absorption, by our tests.", "With spin–orbit coupling a gap in r²SCAN is usually too narrow, so it needn't be nearer the real one than the gap without."], "values": {"largest_r_pm_per_V": 1.14, "largest_n3r_pm_per_V": 5.62, "largest_n3r_over_the_permittivity_along_the_field_pm_per_V": 0.62, "of_the_largest_r": {"light_polarised": "along c", "field": "along c", "electrons_part_pm_per_V": 0.49, "ions_part_pm_per_V": 0.64, "clamped_permittivity_along_the_field": 9.11, "vibrations_that_give_most": [{"frequency_cm-1": 314, "part_pm_per_V": 0.68, "kinetic_energy": "88% on O"}, {"frequency_cm-1": 106, "part_pm_per_V": -0.37, "kinetic_energy": "50% on O, 26% on Ta and 22% on Zr"}, {"frequency_cm-1": 162, "part_pm_per_V": 0.34, "kinetic_energy": "71% on O and 22% on P"}]}, "r_pm_per_V": {"r33": 1.14, "r22": -0.4, "r13": -0.15, "r51": 0.07}, "electrons_parts_pm_per_V": {"r33": 0.49, "r22": -0.23, "r13": -0.11, "r51": -0.11}, "ions_parts_pm_per_V": {"r33": 0.64, "r22": -0.17, "r13": -0.05, "r51": 0.18}, "refractive_indices_for_light_polarised": {"across c": 1.735, "along c": 1.703}}, "structure": {"cell": {"a": 8.803, "c": 22.515}, "sites": [["Zr", "6a", 0, 0, -0.0003], ["Ta", "6a", 0, 0, 0.2171], ["P", "18b", 0.0585, 0.3797, 0.2767], ["O", "18b", 0.0198, 0.1953, 0.5556], ["O", "18b", 0.047, 0.1998, 0.2671], ["O", "18b", 0.1411, 0.458, 0.6201], ["O", "18b", 0.1759, 0.466, 0.3317]], "relaxed_in": "r²SCAN", "starting_structure": "a guess, made by putting other elements into another crystal's structure, and relaxing or resizing it with learned potentials"}, "ground_state": {"method": "r²SCAN", "program": "dft", "energy_above_hull_meV_per_atom": 0, "magnetic_order": "none"}, "notes_on_the_results": {"notes": ["The electrons' response keeps r²SCAN's own gap, which is about 4.4 eV on its k-mesh, though a mesh can miss the band edges. The cell is clamped, as above its acoustic resonances, so the part that a piezoelectric strain adds is left out.", "The product n³r is largest for about the same light and field as r.", "The ratio of n³r to the clamped permittivity along the field is largest for about the same light and field as r."]}, "run_times": {"this_property": ["r²SCAN DFPT Raman tensors and χ⁽²⁾ with their ground state (34 atoms, 2×2×2 k-mesh, further k-points of its own for the field's response): 2.2 min on 16 vCPUs (Intel Xeon).", "r²SCAN DFPT Γ-point phonons, permittivity and Born charges with their ground state (34 atoms, 25 k-points, further k-points of its own for the field's response): 94 s on 16 vCPUs (Intel Xeon).", "Together these used 61 vCPU-minutes."]}}